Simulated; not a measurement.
{"formula": "Rb5NaO2Se", "space_group": "P4/mmm", "property": "spin–orbit splittings at the band edges", "method": {"name": "r²SCAN with spin–orbit coupling", "program": "dft", "known_error": "In our tests on 11 semiconductors with no atom heavier than tellurium, r²SCAN's split-off energies were typically 5% under the measured ones (in Carrier and Wei, arXiv:cond-mat/0403409), while its gaps are usually too narrow, and its spin splittings have had only one test against measurement (Sakano et al., arXiv:1205.3005)."}, "notes": ["The bands, and so the gap, were made self-consistent with spin–orbit coupling, with no atom moved.", "The crystal has an inversion, which with time reversal keeps every level twofold, so no band's spins are split."], "caution": "The crystal's structure or ground state is in some doubt; see the notes after the results.", "values": {"r²SCAN_gap_without_the_coupling_eV": 0.91, "r²SCAN_gap_with_the_coupling_eV": 0.91, "valence_top_at": "Z", "conduction_bottom_at": "Γ", "valence_spin_splitting_meV": 0, "valence_spin_splitting_coefficient_α_eV_Å": 0, "conduction_spin_splitting_meV": 0, "conduction_spin_splitting_coefficient_α_eV_Å": 0}, "structure": {"cell": {"a": 5.412, "c": 10.168}, "sites": [["Rb", "1a", 0, 0, 0], ["Rb", "4i", 0, 0.5, 0.2294], ["Na", "1b", 0, 0, 0.5], ["O", "2g", 0, 0, 0.2877], ["Se", "1c", 0.5, 0.5, 0]], "relaxed_in": "r²SCAN+rVV10", "starting_structure": "a calculated one from the Alexandria database"}, "ground_state": {"method": "r²SCAN+rVV10", "program": "dft", "energy_above_hull_meV_per_atom": 59, "magnetic_order": "none"}, "notes_on_the_results": {"notes": ["Without the coupling, neither edge is a threefold level that lies clear of the other bands, so no split-off energy is given.", "The remaining notes are on the crystal's structure and ground state.", "At its size, the gap in r²SCAN+rVV10 is typically 20 to 40% too narrow, by our tests, and can be under half the real one."]}, "run_times": {"this_property": ["r²SCAN single point, 2 runs (9 atoms): 7 s (36 k-points) and 15 s (128 k-points) on 4 vCPUs.", "r²SCAN single point with band energies, 2 runs (9 atoms, 72 k-points): 5 s (bands at 11 k-points) and 11 s (bands at 63 k-points) on 4 vCPUs (AMD EPYC).", "r²SCAN+SOC single point with band energies (9 atoms, 75 k-points, with a search for the band edges over many further k-points): 7 s on 16 vCPUs (Intel Xeon).", "Together these used 4.4 vCPU-minutes."]}}